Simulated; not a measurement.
{"formula": "Cu2NiO4", "space_group": "I4_1/a", "property": "magnetic ordering temperature, exchange couplings and magnons", "method": {"name": "r²SCAN+U (U = 3 eV on Cu and 2.4 eV on Ni) fit to collinear orders' energies, with a classical Monte Carlo", "program": "The DFT code and UppASD 6.0.2", "known_error": "On oxides and fluorides with a U it was mostly too low, and came within a quarter of the measured ordering temperature for 7 of 9 in our first test but only 1 of 11 in a second, where it gave 0.1 to 2 times the measured one, and it was far too high for a ferromagnetic iodide."}, "notes": ["These values belong to the calculated collinear order, which may well not be the real one, and another order would have others.", "The couplings are from the energies of collinear orders, with the relaxed crystal held. 12 runs were made, in cells of up to 28 atoms. The k-meshes have 64 to 128 points.", "The model leaves out anisotropy, which can hold a collinear order against a small gain.", "The Curie–Weiss temperature is much rougher than an ordering temperature, and can have the wrong sign where couplings compete.", "A coupling's neighbours are the number of such pairs that an atom of its first site has, on average.", "With the same couplings, quantum spins S would have mean-field and Curie–Weiss temperatures (S + 1)/S times as large as these classical ones.", "With a U the couplings and magnons may still be too strong. Classical spins order too low, which can hide that in the temperature.", "The remaining notes are on the crystal's structure and ground state.", "In our tests on oxides of divalent Mn or Ni, the gap in r²SCAN with a U was mostly too narrow, by up to 1.8 eV.", "r²SCAN+U can choose the wrong magnetic order, or give one to a crystal that really has none."], "caution": "Some of these results are doubtful; see the notes after them.", "values": {"neel_temperature_K": null, "mean_field_temperature_K": null, "curie_weiss_temperature_K": -40, "model_keeps_the_order": false, "magnon_bandwidth_meV": null, "mean_spins_with_what_they_induce_μB": {"Ni": 2.0}, "chief_couplings": [{"pair": "Ni–Ni", "distance_Å": 3.58, "neighbours": 4, "spins": "opposed", "J_meV": -2.33}, {"pair": "Ni–Ni", "distance_Å": 5.29, "neighbours": 4, "spins": "parallel", "J_meV": -0.45}, {"pair": "Ni–Ni", "distance_Å": 6.1, "neighbours": 8, "spins": "parallel", "J_meV": 0.07}, {"pair": "Ni–Ni", "distance_Å": 6.38, "neighbours": 4, "spins": "opposed", "J_meV": 0.19}, {"pair": "Ni–Ni", "distance_Å": 7.48, "neighbours": 4, "spins": "parallel", "J_meV": -0.15}]}, "structure": {"origin_choice": 2, "cell": {"a": 5.286, "c": 9.635}, "sites": [["Cu", "8c", 0, 0, 0], ["Ni", "4b", 0, 0.25, 0.625], ["O", "16f", 0.1753, 0.049, 0.8375]], "relaxed_in": "r²SCAN+U (U = 3 eV on Cu and 2.4 eV on Ni)", "starting_structure": "a calculated one from the Materials Project"}, "ground_state": {"method": "r²SCAN+U", "program": "dft", "energy_above_hull_meV_per_atom": 145, "magnetic_order": "antiferromagnetic"}, "notes_on_the_results": {"notes": ["They are fitted to E = −Σ J e·e over pairs of unit vectors, so a positive J favours parallel spins. There are 5 couplings, out to 7.5 Å, which take in those of longer bonds. The fit has no separate term for one bond within that reach. The fit misses the energies by 0.05 meV per spin, where those energies span 8.6 meV per spin.", "All of one atom's couplings add up to: Ni +6.68 meV. In such a sum each counts as positive where it favours this order. In the model, parallel spins lie 8.5 meV per spin above this order, with the structure held.", "Cooled in UppASD, the model ends in a spiral or canted state, 0.25 meV per spin below this order. That gain is 7.0% of the cooled state's energy. In that state the Ni–Ni pairs at 3.58 Å that are opposed in this order have a mean cosine of −0.82, and the Ni–Ni pairs at 5.29 Å that are parallel in this order have a mean cosine of +0.40.", "In a classical Monte Carlo (UppASD) the cooled state orders at 10 K, against 28 K in mean field. Since that state isn't the collinear order that was calculated, neither of its temperatures is given as a value."]}, "run_times": {"this_property": ["r²SCAN+U single point, 2 runs (14 atoms, 128 k-points, spin-polarised): 30 to 40 s each on 4 vCPUs (AMD EPYC).", "r²SCAN+U single point, 10 runs (28 atoms, spin-polarised): from 18 s (64 k-points) to 74 s (80 k-points) on 16 vCPUs (AMD EPYC), summing to 5.4 min.", "UppASD, classical Heisenberg Monte Carlo temperature scan with the model's ground state (2 spins and 24 couplings per cell, supercells of some thousands of spins): 30 s on 16 vCPUs (AMD EPYC).", "Together these used 99 vCPU-minutes."]}}